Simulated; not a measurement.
{"formula": "TiSi", "space_group": "Pnma", "property": "an error bar on a formation energy", "method": {"name": "BEEF-vdW's ensemble, starting from the crystal as relaxed in r²SCAN", "program": "VASP 6.6.1", "settings": {"compare": "elements"}, "run_in": "BEEF-vdW", "as_run": ["Energies in BEEF-vdW, by VASP. Each spread is one standard deviation over its ensemble of functionals, with the structures and densities held.", "The crystal was relaxed again in BEEF-vdW, without spin, as its ground state had no moments, and its volume grew by 0.6%."], "by_quantity": ["formation energy: BEEF-vdW, with its ensemble's spread"], "in_general": "The crystal, its elements and competing phases are relaxed in BEEF-vdW, which has an ensemble of variants (Wellendorff et al., 2012). All variants are GGAs with the same dispersion, so their spread misses shared errors. Of our 124 nonmagnetic compounds, 65% had a measured enthalpy within one spread. BEEF-vdW's formation enthalpies averaged 0.18 eV per atom too shallow for insulators, 0.12 for carbides, nitrides and borides, and about right for intermetallics. VASP gives the energies, their parts, forces and stresses, and ASE makes the ensemble's members from the parts. Our own scripts step the structures to their minima, take differences between phases, and work out the members' spread and shares."}, "notes": ["Energies in BEEF-vdW, by VASP. Each spread is one standard deviation over its ensemble of functionals, with the structures and densities held.", "It wasn't set against any competing phase."], "structure": {"cell": {"a": 6.508, "b": 3.631, "c": 4.99}, "sites": [["Ti", "4c", 0.1759, 0.25, 0.1284], ["Si", "4c", 0.044, 0.25, 0.6448]], "relaxed_in": "r²SCAN", "starting_structure": "a calculated one from the Materials Project"}, "values": {"formation_energy_in_BEEF-vdW_in_eV_per_atom": -0.753, "spread_of_the_formation_energy_over_BEEF-vdW's_ensemble_in_eV_per_atom": 0.174}, "notes_on_the_results": {"notes": ["The crystal was relaxed again in BEEF-vdW, without spin, as its ground state had no moments, and its volume grew by 0.6%.", "Formation energy: −0.753 eV per atom, with a spread of 0.174, from hcp Ti (space group P6_3/mmc) and Si (space group Fd-3m)."], "on_the_method": {"uncertainty_of_the_calculation": {"formation energy": "0.17 eV per atom"}}}, "run_times": {"this_calculation": ["VASP, BEEF-vdW single point, 2 runs (8 atoms): 22 s (54 k-points, light settings) and 82 s (360 k-points) on 16 vCPUs (Intel Xeon).", "The learned potential PET-OMat, finite-difference Hessian to precondition DFT's relaxation (8 atoms): 9 s on 4 vCPUs (Intel Xeon).", "VASP, BEEF-vdW relaxation (8 atoms, 160 k-points, 3 steps): 2.5 min on 16 vCPUs (AMD EPYC).", "VASP, BEEF-vdW single point with its error ensemble, 3 runs: from 25 s (2 atoms, 8×8×8 k-mesh) to 73 s (8 atoms, 360 k-points) on 16 vCPUs, summing to 2.1 min.", "Together these used 1.7 vCPU-hours."]}}